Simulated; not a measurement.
{"formula": "BiCmV2O8", "space_group": "I-4m2", "property": "magnetic ordering temperature, exchange couplings and magnons", "method": {"name": "r²SCAN fit to collinear orders' energies, with a classical Monte Carlo", "program": "The DFT code and UppASD 6.0.2", "known_error": "Our tests had too few crystals with such spins to give its error."}, "notes": ["These values belong to the calculated collinear order, which may well not be the real one, and another order would have others.", "The couplings are from the energies of collinear orders, with the relaxed crystal held. 6 runs were made, in cells of up to 24 atoms. The k-meshes have 30 to 36 points.", "The Curie–Weiss temperature is much rougher than an ordering temperature, and can have the wrong sign where couplings compete.", "With the same couplings, quantum spins S would have mean-field and Curie–Weiss temperatures (S + 1)/S times as large as these classical ones.", "The remaining notes are on the crystal's structure and ground state.", "Nearly all the compounds of Cm from which the hull is built are copies of like elements' compounds, so a missing competing phase is likelier than usual.", "With spin–orbit coupling a gap in r²SCAN is usually too narrow, so it needn't be nearer the real one than the gap without.", "r²SCAN can choose the wrong magnetic order, or give one to a crystal that really has none."], "caution": "The crystal's structure or ground state is in some doubt; see the notes after the results.", "values": {"curie_temperature_K": null}, "structure": {"cell": {"a": 7.305, "c": 6.425}, "sites": [["Bi", "2a", 0, 0, 0], ["Cm", "2c", 0, 0.5, 0.25], ["V", "2b", 0, 0, 0.5], ["V", "2d", 0, 0.5, 0.75], ["O", "8i", 0.1812, 0, 0.6692], ["O", "8i", 0.3196, 0, 0.0802]], "relaxed_in": "r²SCAN", "starting_structure": "a calculated one, made by putting other elements into a structure from the Materials Project or the Crystallography Open Database, with its cell estimated from like compounds, by learned potentials and a fit to DFT's volumes"}, "ground_state": {"method": "r²SCAN", "program": "dft", "energy_above_hull_meV_per_atom": 2, "magnetic_order": "ferromagnetic", "kind_of_order_is_decided_in_this_method": false}, "notes_on_the_results": {"notes": ["Because of the f moments of Cm, none of the figures below is given as a value.", "They are fitted to E = −Σ J e·e over pairs of unit vectors, so a positive J favours parallel spins. There are 3 couplings, out to 7.3 Å, which take in those of longer bonds. They have as many terms as there are energies, so nothing tests the fit. The spins are Cm 7.0 μB, by the orders' net moments. Spin–orbit coupling is left out, and the functional describes the f moments of Cm badly, so what follows may be far from the truth.", "The chief couplings in meV, each with the first atom's number of such neighbours: Cm–Cm +0.01 (8 at 6.08 Å), −0.06 (2 at 6.43 Å), +0.05 (4 at 7.30 Å).", "All of one atom's couplings add up to: Cm +0.19 meV.", "Cooled in UppASD, the model ends in a spiral with a period of about 15 Å, 0.08 meV per spin below this order. That gain is 45.1% of the cooled state's energy. In that state the Cm–Cm pairs at 6.08 Å that are parallel in this order have a mean cosine of +0.22, and the Cm–Cm pairs at 6.43 Å that are parallel in this order have a mean cosine of −0.90.", "In a classical Monte Carlo (UppASD) the cooled state orders at 0.95 K, against 1.3 K in mean field. That state isn't the collinear order that was calculated. The Curie–Weiss temperature is +0.73 K for these classical spins.", "The remaining notes are on the crystal's structure and ground state.", "The magnetic order is undecided, since the lowest states are too close to rank with confidence.", "The gap depends on the order: in r²SCAN and on the same k-points, another state, with opposed spins and no net moment, has a gap that is 0.17 eV wider.", "Without spin–orbit coupling, a wide gap in r²SCAN of an oxide of Bi is typically within about 10% of the measured edge of absorption."]}, "run_times": {"this_property": ["r²SCAN single point, 6 runs (24 atoms, spin-polarised): from 23 s (36 k-points) to 67 s (30 k-points) on 4 vCPUs (AMD EPYC), summing to 4.9 min.", "UppASD, classical Heisenberg Monte Carlo temperature scan with the model's ground state (1 spin and 7 couplings per cell, supercells of some thousands of spins): 19 s on 16 vCPUs (AMD EPYC).", "Together these used 25 vCPU-minutes."]}}